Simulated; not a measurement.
{"formula": "BaPt2In", "space_group": "P6_3/mmc", "property": "relaxed structure and formation energy", "method": {"name": "r²SCAN", "program": "our DFT code", "known_error": "On alloys and other crystals with few anions or none in our tests, it missed measured formation enthalpies by 0.05 eV per atom and volumes by 1.5% on average. Its competing phases and elements may have used any of our builds. Put on one zero, their energies agreed within 0.13 meV per atom in nine of ten, but about one magnetic run in fifty ended in another state."}, "notes": ["A learned potential took the relaxation's first steps, and DFT finished it. No distortion of lower symmetry was looked for, except any that an order of spins or orbitals brings, so the crystal may be unstable against one.", "The values with spin–orbit coupling rest on a further run, with no atom moved. All the others leave it out. In our tests on six compounds, our DFT code and VASP differed by 0.01 eV per atom on average in the coupling's effect on the formation energy.", "The hull is built from a list of measured and predicted phases of these elements, in the same method. Most of those were relaxed by a learned potential and then loosely by DFT, which in a few left the potential's cell as it was.", "In our tests the cohesive energies of 22 transition metals missed by 0.4 eV per atom on average, and a compound carries its elements' errors in proportion.", "The states at the Fermi level are averaged over about 0.1 eV.", "The formation energy is relative to bcc Ba, fcc Pt and tetragonal In."], "caution": "Some of these results are doubtful; see the notes after them.", "structure": {"cell": {"a": 4.655, "c": 11.105}, "sites": [["Ba", "2c", "1/3", "2/3", 0.25], ["Pt", "4f", "1/3", "2/3", 0.5403], ["In", "2a", 0, 0, 0]], "relaxed_in": "r²SCAN", "before_relaxation": {"source": "a calculated one from the Alexandria database", "space_group": "P6_3/mmc", "cell": {"a": 4.69, "c": 11.15}, "sites": [["Ba", "2c", "1/3", "2/3", 0.25], ["Pt", "4f", "1/3", "2/3", 0.5433], ["In", "2a", 0, 0, 0]]}}, "values": {"formation_energy_eV_per_atom": -0.781, "energy_above_hull_meV_per_atom": 37, "cohesive_energy_eV_per_atom": 4.73, "band_gap_eV": 0.0, "states_at_fermi_level_per_eV_per_atom": 0.37, "unenhanced_sommerfeld_coefficient_mJ_per_K2_per_mol_of_atoms": 0.87, "density_g_per_cm3": 10.24, "volume_Å3_per_atom": 26.05, "magnetic_order": "none", "formation_energy_with_spin_orbit_eV_per_atom": -0.74, "band_gap_with_spin_orbit_eV": 0.0, "states_at_fermi_level_with_spin_orbit_per_eV_per_atom": 0.4, "dimensions_of_bonding": 3, "is_polar": false, "nearest_neighbours_Å": {"Pt–In": 2.72, "Ba–Pt": 3.22}, "neighbours": {"Ba": "8 Pt (2 at 3.22 and 6 at 3.56 Å) and 6 In at 3.86 Å", "Pt": "3 In at 2.72 Å, 3 Pt at 2.83 Å and 4 Ba (1 at 3.22 and 3 at 3.56 Å)", "In": "6 Pt at 2.72 Å and 6 Ba at 3.86 Å [icosahedron]"}, "lowest_mixture_of_other_formulas": [{"formula": "Ba4Pt9In13", "space_group": "P-6m2", "share_of_atoms": 0.5, "formation_energy_eV_per_atom": -0.765, "structure_is_by_analogy": true}, {"formula": "BaPt2", "space_group": "Fd-3m", "share_of_atoms": 0.404, "formation_energy_eV_per_atom": -0.863, "structure_is_from": "the Materials Project"}, {"formula": "Ba2Pt3", "space_group": "Cmce", "share_of_atoms": 0.096, "formation_energy_eV_per_atom": -0.903, "structure_is_from": "OQMD"}], "energy_above_that_mixture_meV_per_atom": 37}, "notes_on_the_results": {"notes": ["Another structure of this formula, one from Alexandria in space group R-3m, lies 10 meV per atom below the crystal. That structure has a formation energy of −0.791 eV per atom and 25.9 Å³ per atom, and is listed with 4 atoms in its primitive cell. On its own mesh of k-points, that structure's gap is zero in r²SCAN.", "No lower state came from starting with parallel spins."]}, "run_times": {"relaxation_and_ground_state": ["The learned potential PET-MAD, first guess at the structure, which DFT may not use (8 atoms): 15 s on 4 vCPUs (Intel Xeon).", "Our DFT code, r²SCAN single point, 5 runs (8 atoms): from 13 s (75 k-points, spin-polarised) to 27 s (605 k-points) on 4 vCPUs (Intel Xeon), summing to 1.7 min.", "Our DFT code, r²SCAN relaxation (8 atoms, 256 k-points, 5 steps): 28 s on 4 vCPUs (Intel Xeon).", "Our DFT code, r²SCAN single point with band energies (8 atoms, 324 k-points, bands at 104 k-points): 52 s on 4 vCPUs (Intel Xeon).", "Our DFT code, r²SCAN single point with density of states (8 atoms, 147 k-points, 1,176-point k-mesh for the density of states): 35 s on 4 vCPUs (Intel Xeon).", "Our DFT code, r²SCAN+SOC single point with density of states (8 atoms, 147 k-points, 1,176-point k-mesh for the density of states): 12 s on 16 vCPUs (AMD EPYC).", "Together these used 19 vCPU-minutes."]}}